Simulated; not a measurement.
{"formula": "LiTlTeS3", "space_group": "Cmcm", "property": "relaxed structure and formation energy", "method": {"name": "r²SCAN", "program": "our DFT code", "known_error": "On compounds other than oxides and halides in our tests, it missed measured formation enthalpies by 0.06 eV per atom and volumes by 1.6% on average. Its competing phases and elements may have used any of our builds. Put on one zero, their energies agreed within 0.13 meV per atom in nine of ten, but about one magnetic run in fifty ended in another state."}, "notes": ["A learned potential took the relaxation's first steps, and DFT finished it. No distortion of lower symmetry was looked for, except any that an order of spins or orbitals brings, so the crystal may be unstable against one.", "The values with spin–orbit coupling rest on a further run, with no atom moved. All the others leave it out. In our tests on six compounds, our DFT code and VASP differed by 0.01 eV per atom on average in the coupling's effect on the formation energy.", "The hull is built from a list of measured and predicted phases of these elements, in the same method. Most of those were relaxed by a learned potential and then loosely by DFT, which in a few left the potential's cell as it was.", "Without spin–orbit coupling, which lowers free atoms of Tl, Pb, Bi and Po, the cohesive energy is too high.", "The states at the Fermi level are averaged over about 0.1 eV.", "A label such as S1 counts that element's sites, in the structure's order.", "The formation energy is relative to bcc Li, hcp Tl, trigonal Te and orthorhombic S₈.", "Our list of phases has no other structure of this formula, so none was compared."], "values": {"formation_energy_eV_per_atom": -0.468, "energy_above_hull_meV_per_atom": 73, "cohesive_energy_eV_per_atom": 2.93, "band_gap_eV": 0.0, "states_at_fermi_level_per_eV_per_atom": 0.09, "unenhanced_sommerfeld_coefficient_mJ_per_K2_per_mol_of_atoms": 0.2, "density_g_per_cm3": 5.18, "volume_Å3_per_atom": 23.24, "magnetic_order": "none", "formation_energy_with_spin_orbit_eV_per_atom": -0.436, "band_gap_with_spin_orbit_eV": 0.0, "states_at_fermi_level_with_spin_orbit_per_eV_per_atom": 0.09, "dimensions_of_bonding": 3, "is_polar": false, "nearest_neighbours_Å": {"Li–S": 2.41, "Te–S": 2.67, "Tl–S": 3.13}, "neighbours": {"Li": "4 S at 2.41 Å and 2 Tl at 3.51 Å [LiS₄, with angles of 102, 108 and 138°]", "Tl": "8 S (2 at 3.13, 2 at 3.24 and 4 at 3.61 Å) and 2 Li at 3.51 Å", "Te": "6 S (4 at 2.67 and 2 at 2.69 Å) [TeS₆ octahedron, angles 87 to 93°]", "S1": "2 Li at 2.41 Å (108° apart), 2 Te at 2.69 Å and 2 Tl at 3.13 Å", "S2": "1 Li at 2.41 Å, 2 Te at 2.67 Å and 3 Tl (1 at 3.24 and 2 at 3.61 Å)"}, "shortest_distances_of_other_pairs_Å": {"Li–Li": 3.89, "Tl–Tl": 3.89}, "lowest_mixture_of_other_formulas": [{"formula": "Li2TeS3", "space_group": "P2_1/c", "share_of_atoms": 0.5, "formation_energy_eV_per_atom": -0.797, "structure_is_from": "the Materials Project"}, {"formula": "Tl2TeS3", "space_group": "Pnma", "share_of_atoms": 0.5, "formation_energy_eV_per_atom": -0.284, "structure_is_from": "the Materials Project"}], "energy_above_that_mixture_meV_per_atom": 73}, "structure": {"cell": {"a": 3.885, "b": 13.606, "c": 10.55}, "sites": [["Li", "4c", 0, 0.4324, 0.25], ["Tl", "4c", 0, 0.7175, 0.25], ["Te", "4a", 0, 0, 0], ["S", "4c", 0, 0.037, 0.25], ["S", "8f", 0, 0.3685, 0.0368]], "relaxed_in": "r²SCAN", "before_relaxation": {"source": "a calculated one from the Alexandria database", "space_group": "Cmcm", "cell": {"a": 3.916, "b": 13.81, "c": 10.571}, "sites": [["Li", "4c", 0, 0.4391, 0.25], ["Tl", "4c", 0, 0.7206, 0.25], ["Te", "4a", 0, 0, 0], ["S", "4c", 0, 0.0428, 0.25], ["S", "8f", 0, 0.3705, 0.039]]}}, "notes_on_the_results": {"notes": ["Through its 4 S, Li shares edges with 3 Tl and 4 Te, and corners with 2 Li (Li–S–Li 108°) and 4 Tl. Through its 8 S, Tl shares faces with 2 Tl, edges with 3 Li, 4 Tl and 6 Te, and corners with 4 Li and 4 Te. Through its 6 S, Te shares edges with 4 Li, 6 Tl and 2 Te, and corners with 4 Tl and 2 Te (Te–S–Te 158°).", "No moments survive from a start with parallel spins.", "It has no gap, as the valence and conduction bands overlap, by at least 0.55 eV.", "With spin–orbit coupling it has no gap, as the valence and conduction bands overlap by at least 0.55 eV. Without it there is none, as they overlap by at least 0.55 eV. The two overlaps come from different k-points, so a change in them needn't all be the coupling's."]}, "run_times": {"relaxation_and_ground_state": ["The learned potential PET-MAD, first guess at the structure, which DFT may not use (12 atoms): 13 s on 4 vCPUs (AMD EPYC).", "Our DFT code, r²SCAN single point, 3 runs (12 atoms): from 14 s (108 k-points, light settings) to 25 s (108 k-points, spin-polarised, light settings) on 4 vCPUs (Intel Xeon), summing to 55 s.", "Our DFT code, r²SCAN relaxation, 2 runs (12 atoms): 17 s (144 k-points, 7 steps) and 21 s (432 k-points, 4 steps) on 16 vCPUs (Intel Xeon).", "Our DFT code, r²SCAN single point with band energies, 2 runs (12 atoms, 160 k-points): 12 s (bands at 160 k-points) and 12 s (bands at 474 k-points) on 16 vCPUs.", "Our DFT code, r²SCAN single point with band energies, 2 runs (12 atoms, 160 k-points): 18 s (bands at 6 k-points) and 24 s (bands at 18 k-points) on 4 vCPUs (Intel Xeon).", "Our DFT code, r²SCAN single point with density of states (12 atoms, 96 k-points, 768-point k-mesh for the density of states): 14 s on 16 vCPUs (Intel Xeon).", "Our DFT code, r²SCAN+SOC single point with density of states (12 atoms, 96 k-points, 768-point k-mesh for the density of states): 21 s on 16 vCPUs (Intel Xeon).", "Our DFT code, r²SCAN+SOC single point with band energies (12 atoms, 96 k-points, bands at 13 k-points): 14 s on 16 vCPUs (Intel Xeon).", "Together these used 37 vCPU-minutes."]}}